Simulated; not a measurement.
{"formula": "La4BiSb2As", "space_group": "P2/m", "property": "orbital make-up of the electronic states", "method": {"name": "r²SCAN+rVV10, with Löwdin's projections of the states", "program": "our DFT code", "known_error": "In our tests on 61 crystals, our DFT code and VASP agreed within 0.05 eV on a centre and 1 point on a share nine times in ten, but another choice of orbitals often changes a share by 10 to 60% of itself, and typically moves a centre by 0.1 eV, or by 0.3 for an early metal's d and 0.7 for a metal's p."}, "notes": ["Our DFT code projects the states on free atoms' orbitals, made orthogonal by Löwdin's method, and our own script averages over energy, so counts and shares are approximate.", "A shell's centre is the mean energy of the middle 80% of its filled states, over all its element's atoms, and its marks are the means around their 10% and 90% points. Its count includes its share of the bonds, so a formally empty shell has one too.", "Energies are from the Fermi level, and states are counted down to −12 eV, or −17 for La 5d, Bi 6s, Bi 6p, Sb 5s, Sb 5p, As 4s and As 4p. A shell may have gaps between its marks, so its centre is a mean and needn't be a level. Weight in a distant band can pull a mark far out, and the centre too.", "Densities of states are of both spins, and are converged to about 5%, except beside narrow peaks and in dips. Those at the Fermi level are averaged over about 0.1 eV, so beside a steep edge they take in its tail.", "The rest of the states lies in shells that aren't named, such as most elements' outer s, or in no orbital, as between the atoms. Most metals' empty p shells aren't projected on, so their neighbours' counts and shares take in part of that weight.", "The d shell of La is wide enough to take in part of the neighbours' states, so its weight in the filled states and at the Fermi level can be too high.", "The f shell of La is empty in the free atom, so its count is mixed in from other states, and its weight in the filled states and at the Fermi level depends much on the projection.", "These states are calculated without spin–orbit coupling, which would split Bi 6p and Sb 5p."], "values": {"filled_shells": {"La 5d": {"electrons_per_atom": 1.9, "centre_eV": null, "lower_mark_eV": null, "upper_mark_eV": -0.9}, "La 4f": {"electrons_per_atom": 0.2, "centre_eV": -1.17, "lower_mark_eV": -3.6, "upper_mark_eV": -0.4}, "Bi 6s": {"electrons_per_atom": 1.6, "centre_eV": -10.18, "lower_mark_eV": -10.3, "upper_mark_eV": -9.8}, "Bi 6p": {"electrons_per_atom": 3.7, "centre_eV": -1.59, "lower_mark_eV": -2.7, "upper_mark_eV": -0.7}, "Sb 5s": {"electrons_per_atom": 1.5, "centre_eV": -8.44, "lower_mark_eV": -8.7, "upper_mark_eV": -8.2}, "Sb 5p": {"electrons_per_atom": 3.8, "centre_eV": -1.62, "lower_mark_eV": -2.7, "upper_mark_eV": -0.8}, "As 4s": {"electrons_per_atom": 1.6, "centre_eV": -9.79, "lower_mark_eV": -9.9, "upper_mark_eV": -9.6}, "As 4p": {"electrons_per_atom": 3.9, "centre_eV": -1.79, "lower_mark_eV": -2.7, "upper_mark_eV": -1.0}}, "states_at_the_fermi_level_per_eV_per_atom": 0.062, "mean_states_per_eV_per_atom_in_ranges_from_the_fermi_level": {"−1.5 to 0 eV": 0.78, "−0.3 to 0 eV": 0.082, "0 to 0.3 eV": 0.069, "0 to 1.5 eV": 0.32}, "shares_at_the_fermi_level_percent": {"La 5d": 42, "Sb 5p": 24, "Bi 6p": 13, "La 4f": 12, "As 4p": 8, "the rest": 2}, "states_at_the_fermi_level_per_eV_per_atom_of_its_element": {"La 5d": 0.052, "La 4f": 0.015, "Bi 6s": 0.0, "Bi 6p": 0.065, "Sb 5s": 0.0, "Sb 5p": 0.059, "As 4s": 0.0, "As 4p": 0.037}}, "structure": {"cell": {"a": 7.92, "b": 4.569, "c": 7.931, "beta": 109.42}, "sites": [["La", "2m", 0.2415, 0, 0.739], ["La", "2n", 0.2475, 0.5, 0.2579], ["Bi", "1a", 0, 0, 0], ["Sb", "1e", 0.5, 0.5, 0], ["Sb", "1g", 0.5, 0, 0.5], ["As", "1f", 0, 0.5, 0.5]], "relaxed_in": "r²SCAN+rVV10", "starting_structure": "a calculated one from the Alexandria database"}, "ground_state": {"method": "r²SCAN+rVV10", "program": "our DFT code", "energy_above_hull_meV_per_atom": 26, "magnetic_order": "none"}, "notes_on_the_results": {"notes": ["Part of La 5d lies far down, among the s bands, which pull its lower mark down to −7.2 eV, and can pull its centre too, which comes out at −2.02 eV, so neither is given as a value.", "Within 1.5 eV of the Fermi level the density of states, per eV and atom and averaged over about 0.1 eV, is highest (2.03) at the lower end of that range. Within 1.5 eV of the Fermi level it is lowest (0.045) at +0.05 eV.", "The remaining notes are on the crystal's structure and ground state.", "Spin–orbit coupling takes the ground state's density of states at the Fermi level from 0.06 to 0.09 per eV per atom."]}, "run_times": {"this_property": ["Our DFT code, r²SCAN+rVV10 single point with density of states (8 atoms, 200 k-points, 1,215-point k-mesh for the density of states): 48 s on 16 vCPUs (AMD EPYC)."]}}